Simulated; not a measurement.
{"formula": "WSe2", "space_group": "P6_3/mmc", "property": "vacancy", "of": {"defect": "Se vacancy", "charge": 0}, "method": {"name": "r²SCAN+rVV10 supercell, relaxed in a fixed cell", "program": "dft", "known_error": "In 25 pure metals the vacancy's energy was 0.3 eV from the measured one on average and up to 1.1 eV off, and five vacancies other than O's in compounds with a gap were 0.2 to 1.1 eV too low; no alloy or metallic compound was checked, and of magnetic compounds only two oxides, whose O vacancies were 0.3 and 0.9 eV too high."}, "notes": ["It is in a supercell of 72 atoms that repeats every 11.4 Å.", "In the compound the chemical potential of Se is at most its element's, and wherever it is lower, the vacancy costs less by as much.", "Only the neutral defect was calculated, though in a crystal with a gap a charged one may cost less.", "The values leave out spin–orbit coupling.", "The remaining notes are on the crystal's structure and ground state.", "The gap in r²SCAN+rVV10 is typically 20 to 30% too narrow, by our tests."], "structure": {"cell": {"a": 3.3, "c": 13.15}, "sites": [["W", "2c", "1/3", "2/3", 0.25], ["Se", "4f", "1/3", "2/3", 0.6233]], "relaxed_in": "r²SCAN+rVV10", "starting_structure": "a measured one from the Crystallography Open Database"}, "values": {"formation_energy_with_its_atom_put_in_its_element_eV": 3.1, "the_same_with_no_atom_moved_eV": 3.44, "element_as": "trigonal Se (space group P3_121)", "change_of_net_moment_muB": 0.0}, "ground_state": {"method": "r²SCAN+rVV10", "program": "dft", "energy_above_hull_meV_per_atom": 0, "magnetic_order": "none"}, "notes_on_the_results": {"notes": ["Relaxing moves the nearest atoms: 3 W by 0.06 Å inwards on average.", "The crystal's gap in r²SCAN+rVV10 is 1.12 eV, and the vacancy leaves no level deep in it, and no free electrons or holes. Its empty levels lie down to about 0.1 eV under the conduction band, and its filled levels lie in the valence band or near it, so any electrons that it frees have gone there.", "A learned potential (PET-OMat) gave DFT its first guess, and found no other low minimum by pushing the atoms around this vacancy."]}, "run_times": {"this_property": ["The learned potential PET-OMat, relaxations of a supercell with a vacancy (71 atoms, 1 defect position): 34 s on 16 vCPUs (AMD EPYC).", "r²SCAN+rVV10 relaxation in a fixed cell, 2 runs (2×2×2 k-mesh): 3.5 min (72 atoms, 4 steps) and 4.2 min (71 atoms, 5 steps) on 16 vCPUs (AMD EPYC).", "r²SCAN+rVV10 single point, 4 runs (71 atoms): from 60 s (2×2×2 k-mesh) to 4.2 min (18 k-points) on 16 vCPUs, summing to 11 min.", "r²SCAN+rVV10 single point, 2 runs (6 atoms): 6 s (96 k-points) and 9 s (216 k-points) on 4 vCPUs (Intel Xeon).", "Together these used 5.2 vCPU-hours.", "Its runs, timed or not, include those on the perfect crystal, but not any shared ones behind its element's energy."]}}